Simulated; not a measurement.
{"formula": "CaY2O4", "space_group": "Cmcm", "property": "orbital make-up of the electronic states", "method": {"name": "r²SCAN, with Löwdin's projections of the states", "program": "our DFT code", "known_error": "In our tests on 61 crystals, our DFT code and VASP agreed within 0.05 eV on a centre and 1 point on a share nine times in ten, but another choice of orbitals often changes a share by 10 to 60% of itself, and typically moves a centre by 0.1 eV, or by 0.3 for an early metal's d and 0.7 for a metal's p."}, "notes": ["Our DFT code projects the states on free atoms' orbitals, made orthogonal by Löwdin's method, and our own script averages over energy, so counts and shares are approximate.", "A shell's centre is the mean energy of the middle 80% of its filled states, over all its element's atoms, and its marks are the means around their 10% and 90% points. Its count includes its share of the bonds, so a formally empty shell has one too.", "What a shell has below the lowest energy that is counted, as in the 2s bands of N, O and F, is left out, so its count can be short.", "Energies are from the valence-band top, and states are counted down to −12 eV. A shell may have gaps between its marks, so its centre is a mean and needn't be a level. Weight in a distant band can pull a mark far out, and the centre too.", "The shares of the highest filled and the lowest empty state are means over any states that are degenerate with them. Those within 0.3 eV can differ, since a flatter band nearby can outweigh that state.", "The rest of the states lies in shells that aren't named, such as most elements' outer s, or in no orbital, as between the atoms. Most metals' empty p shells aren't projected on, so their neighbours' counts and shares take in part of that weight.", "The empty d shell of Ca is projected on for the shares, and not for the counts.", "The d shells of Ca and Y are wide enough to take in part of the neighbours' states, so their weight in the filled states can be too high.", "The remaining notes are on the crystal's structure and ground state.", "The gap in r²SCAN is typically 20 to 30% too narrow, by our tests."], "caution": "The crystal's structure or ground state is in some doubt; see the notes after the results.", "values": {"filled_shells": {"Y 4d": {"electrons_per_atom": 1.2, "centre_eV": -1.99, "lower_mark_eV": -2.8, "upper_mark_eV": -0.9}, "O 2p": {"electrons_per_atom": 5.0, "centre_eV": -1.4, "lower_mark_eV": -2.6, "upper_mark_eV": -0.4}}, "shares_within_0.3_eV_of_the_valence_band_top_percent": {"O 2p": 94, "Y 4d": 3, "Ca 3d": 1, "the rest": 3}, "shares_within_0.3_eV_of_the_conduction_band_bottom_percent": {"Y 4d": 77, "Ca 3d": 13, "O 2p": 8, "the rest": 2}, "shares_of_the_highest_filled_state_percent": {"O 2p": 96, "Ca 3d": 1, "Y 4d": 1, "the rest": 2}, "shares_of_the_lowest_empty_state_percent": {"Y 4d": 77, "Ca 3d": 14, "O 2p": 7, "the rest": 2}}, "structure": {"cell": {"a": 3.299, "b": 10.991, "c": 10.884}, "sites": [["Ca", "4c", 0, 0.1122, 0.25], ["Y", "8f", 0, 0.3677, 0.0745], ["O", "4a", 0, 0, 0], ["O", "4c", 0, 0.4673, 0.25], ["O", "8f", 0, 0.2673, 0.6133]], "relaxed_in": "r²SCAN", "starting_structure": "a calculated one from the Materials Project"}, "ground_state": {"method": "r²SCAN", "program": "our DFT code", "energy_above_hull_meV_per_atom": 74, "magnetic_order": "none"}, "notes_on_the_results": {"notes": ["The remaining notes are on the crystal's structure and ground state.", "Another structure of this formula, one from the Materials Project in space group Fd-3m, lies 17 meV per atom below the crystal."]}, "run_times": {"this_property": ["Our DFT code, r²SCAN single point with density of states, 2 runs (14 atoms, 192 k-points, 1,620-point k-mesh for the density of states): 16 to 20 s each on 16 vCPUs (AMD EPYC).", "Of these, the runs added for the analysis of the shells (methods run: r²SCAN) used 4.3 vCPU-minutes.", "Of these, the runs added for the analysis of the band edges (methods run: r²SCAN) used 5.3 vCPU-minutes.", "A calculation may also rest on runs that weren't added for it."]}}